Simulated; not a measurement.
{"formula": "ZnGa2Se4", "space_group": "I-4", "property": "lattice thermal conductivity", "of": {"temperature_K": 600}, "method": {"name": "the phonons' Boltzmann equation with three-phonon, four-phonon and isotope scattering, and wave-like tunnelling between branches, on forces from r²SCAN", "program": "The DFT code, phono3py 4.13 and FourPhonon 1.3, with our own scripts for the force constants", "known_error": "In our test of r²SCAN near 300 K on 44 crystals that are bonded in three dimensions, it lay typically 13% above single crystals' measured values and 50% above polycrystals', and one in ten was off by a factor of 2."}, "notes": ["The crystal is taken as perfectly ordered, and any mixing of its elements on one kind of site, as in a solid solution, would usually lower the conductivity, and greatly if their masses differ widely.", "The conductivity is a mean over directions, for the perfect lattice as it is at 0 K, whether or not that survives to this temperature.", "The force constants were fitted to the forces in 206 randomly displaced supercells, with Born charges found by perturbation theory with r²SCAN.", "The strongest bonds set the cubic forces' share, which says little of a loosely held atom.", "The carriers' medians are weighted by the heat that each mode carries, and that of the free path needn't be the product of the other two. These medians follow whichever modes still carry the heat, so more scattering can raise them.", "Branches are counted from the lowest at each wavevector.", "The phonons' mesh has 1,694 wavevectors, and a listed mode's share of the heat is that of all its equivalent wavevectors together. The modes nearest Γ also stand for the longer waves that the mesh misses, so their shares, and those of the lowest frequencies, depend on the mesh.", "Tunnelling between branches is in the conductivity, and is left out of the shares of the heat and of the medians.", "The grains' walls are taken to scatter every phonon. The values by axis within one grain have the bulk crystal's tunnelling.", "An element's sites are numbered in the order in which the structure lists them.", "Wavevectors q are in the reciprocal axes of the conventional cell.", "The remaining notes are on the crystal's structure and ground state.", "The gap in r²SCAN is typically 20 to 30% too narrow, by our tests."], "values": {"conductivity_W_per_m_K": 4.1, "conductivity_by_axis_W_per_m_K": {"a": 3.6, "b": 3.6, "c": 5.0}, "isotopically_pure_conductivity_W_per_m_K": 4.2, "conductivity_in_100_nm_grains_W_per_m_K": 2.5, "conductivity_by_axis_within_one_100_nm_grain_W_per_m_K": {"a": 2.3, "b": 2.3, "c": 3.0}, "frequency_below_which_heat_is_carried_in_100_nm_grains_cm-1": {"50%": 48, "90%": 86}, "percent_of_heat_by_the_lowest_three_branches_in_100_nm_grains": 83, "lattice_thermal_diffusivity_mm2_per_s": 2.4, "isochoric_heat_capacity_MJ_per_m3_K": 1.69, "heat_carriers": {"median_free_path_nm": 52, "median_speed_km_per_s": 2.2, "median_lifetime_ps": 22, "percent_of_heat_capacity_that_carries_half_the_heat": 1.1}, "frequency_below_which_heat_is_carried_cm-1": {"50%": 40, "90%": 74}, "percent_of_heat_by_frequency_cm-1": {"0 to 20": 19, "20 to 30": 15, "30 to 40": 16, "40 to 50": 20, "50 to 60": 13, "60 to 70": 6, "70 to 80": 4, "80 to 90": 3, "90 to 100": 2, "over 100": 4}, "percent_of_heat_by_branch": {"1": 36, "2": 28, "3": 25, "4": 2, "5": 2, "6": 2, "7 to 21": 5}, "modes_that_carry_the_most_heat": [{"branch": 3, "at": "q = (1/11, 0, 1/7)", "equivalent_wavevectors": 8, "frequency_cm-1": 28, "speed_km_per_s": 3.9, "lifetime_ps": 47, "percent_of_heat": 3.4}, {"branch": 3, "at": "q = (1/11, 0, 0)", "equivalent_wavevectors": 4, "frequency_cm-1": 19, "speed_km_per_s": 3.5, "lifetime_ps": 77, "percent_of_heat": 2.7}, {"branch": 1, "at": "q = (1/11, 0, 1/7)", "equivalent_wavevectors": 8, "frequency_cm-1": 13, "speed_km_per_s": 1.9, "lifetime_ps": 150, "percent_of_heat": 2.4}, {"branch": 3, "at": "q = (0, 0, 1/7)", "equivalent_wavevectors": 2, "frequency_cm-1": 16, "speed_km_per_s": 3.7, "lifetime_ps": 150, "percent_of_heat": 2.3}, {"branch": 2, "at": "q = (1/11, 0, 0)", "equivalent_wavevectors": 4, "frequency_cm-1": 14, "speed_km_per_s": 2.6, "lifetime_ps": 110, "percent_of_heat": 2.2}, {"branch": 1, "at": "q = (1/11, 0, 0)", "equivalent_wavevectors": 4, "frequency_cm-1": 14, "speed_km_per_s": 2.5, "lifetime_ps": 96, "percent_of_heat": 1.8}, {"branch": 3, "at": "q = (1/11, 1/11, 1/7)", "equivalent_wavevectors": 8, "frequency_cm-1": 38, "speed_km_per_s": 4.0, "lifetime_ps": 22, "percent_of_heat": 1.4}, {"branch": 2, "at": "q = (1/11, 0, 1/7)", "equivalent_wavevectors": 8, "frequency_cm-1": 20, "speed_km_per_s": 2.7, "lifetime_ps": 42, "percent_of_heat": 1.4}], "heat_capacity_weighted_anharmonic_linewidth_percent_of_frequency": 1.8, "cubic_forces_at_classical_thermal_displacements_percent_of_harmonic": 25, "four_phonon_percent_of_heat_carrying_phonons_scattering": 14, "tunnelling_percent_of_conductivity": 3}, "structure": {"cell": {"a": 5.569, "c": 10.929}, "sites": [["Zn", "2a", 0, 0, 0], ["Ga", "2b", 0, 0, 0.5], ["Ga", "2c", 0, 0.5, 0.25], ["Se", "8g", 0.2362, 0.257, 0.6322]], "relaxed_in": "r²SCAN", "starting_structure": "a calculated one from the Materials Project"}, "ground_state": {"method": "r²SCAN", "program": "dft", "energy_above_hull_meV_per_atom": 0, "magnetic_order": "none"}, "notes_on_the_results": {"notes": ["The conductivity would be 18% higher without four-phonon scattering, and unchanged in the relaxation-time approximation.", "Our own correction for the longest sound waves, which phono3py's mesh samples poorly, gives 10% of the conductivity.", "Tunnelling isn't calculated again for the mean values without four-phonon scattering, with one isotope of each element and in grains, but is held at 0.10 W/(m K).", "By the fitted force constants, the lowest optical mode at Γ is 82 cm⁻¹, moving the atoms mostly perpendicular to c, with 59% of its kinetic energy on Se, 24% on Zn and 16% on Ga (11% on Ga2); and the lowest mode of the waves that double the cell, at q = (1/2, 1/2, 0), is 49 cm⁻¹, with 54% of its kinetic energy on Se, 31% on Ga (19% on Ga2 and 12% on Ga1) and 15% on Zn.", "A separate calculation of its harmonic spectrum, by frozen waves, found no imaginary mode at its own wavevectors."]}, "run_times": {"this_property": ["Drawing of randomly displaced supercells: 1 s on 4 vCPUs (AMD EPYC).", "r²SCAN single point, 40 runs: from 10 s (28 atoms, 18 k-points) to 27 s (35 atoms, 24 k-points) on 16 vCPUs (AMD EPYC), summing to 10 min.", "r²SCAN single point, 170 runs: from 15 s (21 atoms, 9 k-points) to 62 s (35 atoms, 9 k-points) on 4 vCPUs (AMD EPYC), summing to 82 min.", "r²SCAN DFPT permittivity and Born charges with their ground state (7 atoms, 5×5×5 k-mesh, further k-points of its own for the field's response): 19 s on 16 vCPUs (AMD EPYC).", "phono3py and FourPhonon, phonon Boltzmann transport with three-phonon scattering and randomly sampled four-phonon processes, after a fit of force constants to given forces (7 atoms, 1,694 three-phonon q-points): 5.2 min on 16 vCPUs (AMD EPYC).", "Together these used 9.6 vCPU-hours."]}}